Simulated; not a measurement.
{"formula": "CrAm2TaO6", "space_group": "C2/m", "property": "Bader charges", "method": {"name": "r²SCAN+U (U = 1 eV on Cr), with Bader's analysis of the density", "program": "our DFT code", "known_error": "In our tests on over 100 crystals, our DFT code's and VASP's mean charges of an element differed by 0.01 e in the median, and by about 0.3 e at most, in perchlorates, where our DFT code's match a calculation with all the electrons."}, "notes": ["A Bader charge is not an oxidation state: in a salt it's usually smaller, and in an alloy it also counts how the atoms share the space.", "Our own script averages the atoms' charges, and gives any maximum of the density on a bond between two like atoms of a non-metal or metalloid to those atoms.", "Electrons between the atoms, as in an electride, count as an atom's unless the density has a maximum there.", "The values leave out spin–orbit coupling.", "The remaining notes are on the crystal's structure and ground state.", "Nearly all the compounds of Am from which the hull is built are copies of like elements' compounds, so a missing competing phase is likelier than usual.", "A partly filled 5f shell has several states in r²SCAN, and a calculation can end in one that is up to 0.1 eV per atom above the lowest, with another gap and another ranking of the magnetic orders. In our tests against measurement, r²SCAN bound trivalent americium too weakly, by about 0.8 eV for each Am atom, and tetravalent by 0.4. So it can make americium divalent where it really isn't.", "The ground state's moments on americium are the spins alone, without the orbital moments that spin–orbit coupling brings. In trivalent americium, the usual kind, the orbital moment cancels the spin, so americium may really have no moment.", "r²SCAN puts the filled 5f levels of americium too high and the empty ones too low, which can close a gap, and then makes its magnetic order unreliable.", "r²SCAN+U can choose the wrong magnetic order, or give one to a crystal that really has none."], "caution": "The crystal's structure or ground state is in some doubt; see the notes after the results.", "structure": {"cell": {"a": 9.639, "b": 5.553, "c": 5.616, "beta": 125.51}, "sites": [["Cr", "2a", 0, 0, 0], ["Am", "4i", 0.2513, 0, 0.7591], ["Ta", "2d", 0, 0.5, 0.5], ["O", "4i", 0.2497, 0, 0.3143], ["O", "8j", 0.0347, 0.2493, 0.7849]], "relaxed_in": "r²SCAN+U (U = 1 eV on Cr)", "starting_structure": "a guess, made by putting other elements into another crystal's structure, with its cell estimated from like compounds, by learned potentials and a fit to DFT's volumes"}, "values": {"mean_charges_e": {"Cr": 1.85, "Am": 1.68, "Ta": 2.84, "O": -1.34}, "mean_basin_volumes_Å3": {"Cr": 7.5, "Am": 18.4, "Ta": 9.0, "O": 11.5}}, "ground_state": {"method": "r²SCAN+U", "program": "our DFT code", "energy_above_hull_meV_per_atom": 31, "magnetic_order": "ferrimagnetic"}, "notes_on_the_results": {"notes": ["The remaining notes are on the crystal's structure and ground state.", "The lowest calculated mixture of competing phases rests on the fitted energy of Cr, with which that metal's compounds are usually off by 0.1 eV for each of its atoms, and seldom by over 0.3. Alloys and other metal-rich compounds of Cr are left out in r²SCAN+U, and one of them might lower the mixture.", "The crystal comes out as a metal with its U, which suits insulators: a U favours moments, and an order of charges or orbitals that would open a gap can be missed.", "Spin–orbit coupling takes the ground state's density of states at the Fermi level from 0.08 to 0.05 per eV per atom."]}, "run_times": {"this_property": ["Our DFT code, r²SCAN+U single point with Bader charges (10 atoms, 700 k-points, spin-polarised): 72 s on 16 vCPUs (Intel Xeon)."]}}